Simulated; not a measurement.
{"formula": "C6H6AgBF4N4", "space_group": "Pc", "property": "Seebeck coefficient against doping and temperature", "of": {"carriers": "holes"}, "method": {"name": "Boltzmann equation at a constant relaxation time, on HSE06's bands with spin–orbit coupling, as our own script fitted them to its levels and r²SCAN's", "program": "The DFT code and BoltzTraP2 26.3.1", "known_error": "In our only tests with gaps over 1 eV in r²SCAN, on three oxides and TiCoSb, whose gaps reach 2.2 eV, it fell short of all 14 measured coefficients, typically by a third. Our checks add no k-points between the lines that a note describes, so a value can occasionally be off by several times what they show, above all where many bands cross near an edge, as in a supercell."}, "notes": ["Each mass is that of one parabolic band with as many holes and the same conductivity or Seebeck coefficient.", "While one sign of carrier conducts, the coefficient depends on how the relaxation time changes with energy, and not on its length. The second set of values has scattering in proportion to the density of states, which in doped crystals missed measurements by more, nearly always falling short, and sometimes had the wrong sign.", "The highest power factor is sought among the dopings of 10¹⁷ to 10²¹ per cm³ that give the coefficient the carriers' own sign, and leave the Fermi level within 0.5 eV of the gap.", "Doping only moves the Fermi level in the static crystal's bands, which is crude at 10²¹ per cm³. Phonon drag and polarons are left out, and whether the crystal can be so doped or so heated isn't calculated.", "The remaining notes are on the crystal's structure and ground state.", "r²SCAN+rVV10 puts Cu's and Ag's filled d levels too high, so such a compound's gap is typically 0.6 to 1.1 eV too narrow, and can close."], "caution": "Some of these results are doubtful; see the notes after them.", "values": {"net_doping_per_cm3": [1e+18, 1e+19, 1e+20, 1e+21], "seebeck_coefficient_microvolt_per_K": {"300 K": [618, 420, 222, 53], "600 K": [686, 488, 290, 108], "900 K": [728, 530, 332, 142]}, "seebeck_coefficient_with_scattering_by_density_of_states_microvolt_per_K": {"300 K": [604, 406, 208, 22], "600 K": [658, 460, 261, 67], "900 K": [698, 499, 301, 110]}, "seebeck_coefficient_by_axis_microvolt_per_K": {"best conducting": {"300 K": [612, 413, 215, 47], "600 K": [667, 469, 270, 134], "900 K": [750, 552, 356, 168]}, "second": {"300 K": [629, 430, 234, 60], "600 K": [709, 511, 314, 78], "900 K": [705, 506, 306, 106]}, "third": {"300 K": [null, null, null, null], "600 K": [null, null, null, null], "900 K": [null, null, null, null]}}, "conductivity_over_relaxation_time_1e18_per_ohm_m_s": {"300 K": [0.013, 0.13, 1.3, 9.9], "600 K": [0.011, 0.11, 1.0, 8.1], "900 K": [0.0083, 0.083, 0.81, 6.7]}, "conductivity_over_relaxation_time_by_axis_1e18_per_ohm_m_s": {"best conducting": {"300 K": [0.024, 0.24, 2.3, 16], "600 K": [0.017, 0.17, 1.7, 13], "900 K": [0.013, 0.13, 1.3, 12]}, "second": {"300 K": [0.016, 0.16, 1.6, 14], "600 K": [0.014, 0.14, 1.4, 11], "900 K": [0.012, 0.12, 1.2, 8.5]}, "third": {"300 K": [null, null, null, null], "600 K": [null, null, null, null], "900 K": [null, null, null, null]}}, "fermi_level_below_the_valence_band_top_eV": {"300 K": [-0.13, -0.07, -0.01, 0.12], "600 K": [-0.31, -0.19, -0.07, 0.09], "900 K": [-0.51, -0.34, -0.15, 0.06]}, "conductivity_mass_in_electron_masses": {"300 K": [2.1, 2.1, 2.2, 2.8], "600 K": [2.7, 2.7, 2.7, 3.5], "900 K": [3.4, 3.4, 3.5, 4.2]}, "seebeck_mass_in_electron_masses": {"300 K": [2.6, 2.6, 2.5, 1.8], "600 K": [2.2, 2.2, 2.2, 2.0], "900 K": [2.1, 2.1, 2.0, 1.9]}, "highest_power_factor_over_relaxation_time_1e10_W_per_m_K2_s": {"300 K": 6.8, "600 K": 12, "900 K": 15}, "doping_at_that_power_factor_per_cm3": {"300 K": 2e+20, "600 K": 4e+20, "900 K": 6e+20}, "seebeck_coefficient_at_that_power_factor_microvolt_per_K": {"300 K": 174, "600 K": 179, "900 K": 185}, "gap_of_these_bands_eV": 4.59}, "structure": {"cell": {"a": 5.198, "b": 7.634, "c": 12.745, "beta": 115.1}, "sites": [["Ag", "2a", -0.0011, 0.1255, 0.0008], ["B", "2a", 0.0719, 0.4007, 0.5046], ["C", "2a", 0.3153, 0.0122, 0.3551], ["C", "2a", 0.4019, 0.228, 0.7786], ["C", "2a", 0.4366, 0.0473, 0.7817], ["C", "2a", 0.5592, 0.0549, 0.219], ["C", "2a", 0.5689, 0.2364, 0.2126], ["C", "2a", 0.6958, 0.0055, 0.6515], ["N", "2a", 0.2127, 0.1218, 0.8924], ["N", "2a", 0.2678, 0.2665, 0.8453], ["N", "2a", 0.7051, 0.2746, 0.1467], ["N", "2a", 0.7838, 0.129, 0.1086], ["H", "2a", 0.1964, 0.3832, 0.8606], ["H", "2a", 0.2993, 0.1435, 0.3833], ["H", "2a", 0.4584, 0.3278, 0.7325], ["H", "2a", 0.4936, 0.3379, 0.2511], ["H", "2a", 0.7333, 0.1379, 0.6314], ["H", "2a", 0.7487, 0.3931, 0.1221], ["F", "2a", 0.3646, 0.3943, 0.5348], ["F", "2a", 0.9395, 0.5027, 0.9005], ["F", "2a", 0.9574, 0.2332, 0.489], ["F", "2a", 1.0263, 0.4874, 0.5928]], "relaxed_in": "r²SCAN+rVV10", "starting_structure": "a measured one from the Crystallography Open Database"}, "ground_state": {"method": "r²SCAN+rVV10", "program": "dft", "energy_above_hull_meV_per_atom": 224, "magnetic_order": "none"}, "notes_on_the_results": {"notes": ["The bands are r²SCAN's, corrected by a fit to HSE06's own levels at 38 k-points. Near the edges the fit misses a point that is left out of it by about 4 meV, on average.", "The bands have a gap of 4.59 eV, against a gap of 3.65 eV in r²SCAN with spin–orbit coupling.", "Within 0.3 eV of their top, the valence bands have maxima at the zone-boundary point k = (0.5, 0.5, −1) (one valley), at the zone-boundary point k = (0.5, 0.5, −0.5) (one valley, in one spin–orbit branch, 0.17 eV lower) and at the zone-boundary point k = (0, 0.5, 0) (one valley, 0.18 eV lower). Here k is in the reciprocal axes of the conventional cell. Valleys with a barrier of under 15 meV between them count as one. Where the coupling parts the spins, a valley that is named for a point may lie beside it. Where two bands cross, the interpolation can make the crossing look like a valley.", "The sums count the calculated bands' states within 1.2 eV of the band edges, with BoltzTraP2's limit on the Fermi function's argument (fd._FD_XMAX) set to 60. For the second set, our script finds the mean squared velocity at each energy in bins of 0.005 meV, on up to eight randomly shifted k-meshes.", "BoltzTraP2 interpolated the bands from 722 k-points that symmetry leaves distinct, and misses further points near the edges by about 1 meV. The crystal's lattice planes lie up to 11.5 Å apart, so each k-point near a band edge was put on a line of 12 across the zone, at right angles to those planes. As a check, the sums were repeated with lines of half as many, and with a Fourier series that is smoother from one line to the next, each time with other random shifts. That changes the given tables of Seebeck coefficients and conductivities by 5% or less, with a coefficient's size taken as at least 86 μV/K and at most 500. Any that it changes by over 5%, or doesn't give, is null, as is an axis's coefficient wherever its conductivity is. So is any mass or power factor that rests on one, or itself changes by over 10%, or whose best doping isn't settled. The values along an axis are null wherever it conducts under 2% as well as the best, since the fit's errors of a few meV can exceed the bands' own dispersion along it.", "The values without an axis are for grains of all orientations side by side. In so low a symmetry the axes are the conductivity's principal ones, which are found anew at each doping and temperature. It can conduct under 5% as well along the third as it does at best, so the coefficient there is of little use.", "The remaining notes are on the crystal's structure and ground state.", "The crystal's relaxation moved far from the starting structure.", "Its volume ends 8% smaller than in the measured structure from which it began. The calculation leaves out thermal and zero-point expansion."]}, "run_times": {"this_property": ["r²SCAN single point (44 atoms, 24 k-points): 29 s on 4 vCPUs (AMD EPYC).", "r²SCAN single point (44 atoms, 105 k-points): 24 s on 16 vCPUs (AMD EPYC).", "r²SCAN single point with band energies, 3 runs (44 atoms, 24 k-points): from 16 s (bands at 17 k-points) to 33 s (bands at 77 k-points) on 16 vCPUs (AMD EPYC), summing to 69 s.", "r²SCAN+SOC single point with band energies, 6 runs (44 atoms, 24 k-points): from 41 s (bands at 8 k-points) to 4.3 min (bands at 69 k-points) on 16 vCPUs (Intel Xeon), summing to 12 min.", "Gaussian-process model of a hybrid's correction to the bands, 3 runs: 2 to 3 s each on 4 vCPUs (AMD EPYC), summing to 7 s.", "HSE06+SOC single point with band energies, 5 runs (44 atoms, 18 k-points, bands at 6 k-points, light settings): 7.3 to 12 min each on 16 vCPUs (Intel Xeon), summing to 50 min.", "r²SCAN+SOC single point with band energies, 7 runs (44 atoms, 24 k-points, bands at 71 k-points): 1.7 to 8.0 min each on 16 vCPUs (Intel Xeon), summing to 23 min.", "BoltzTraP2, band interpolation and Boltzmann transport, 3 runs (44 atoms, 22 bands): from 21 s to 25 s (both of those: 722 irreducible k-points) on 4 vCPUs (AMD EPYC), summing to 68 s.", "BoltzTraP2, band interpolation and search for valleys (44 atoms, 22 bands, 231 irreducible k-points): 3 s on 4 vCPUs (AMD EPYC).", "Together these used 23 vCPU-hours."]}}